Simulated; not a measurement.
{"material": "amorphous Mg₀.₅Ti₀.₅O₁.₂₉N₀.₁₄ on SiGe₃", "family": "amorphous insulators on silicon, germanium and other cubic channels", "design": {"channel": "SiGe3", "host": "Mg", "guest": "Ti", "share": 0.5, "nitrogen": 0.1}, "what": "band alignment of amorphous Mg₀.₅Ti₀.₅O₁.₂₉N₀.₁₄ and SiGe₃(001), as the mean of 10 stacks", "method": "A stack is periodic, with two abrupt interfaces on SiGe₃(001), and has no native oxide, interlayer, hydrogen or fixed charge. The insulator has just enough extra anions to take the electrons of the faces' cut bonds. The channel is an unstrained, ordered cell of eight atoms, and not a random alloy. The insulator was melted and quenched between the faces by the learned potential PET-MAD, with every mass set to 25 u, under restraints that keep the channel whole, its back bonds free of anions, the anions apart and the film unpolarised. Then r²SCAN relaxed it for up to about eight steps at one k-point, with the channel's inner planes held, and lined up the two sides by the potentials at their atoms. The insulator's edges are medians over 6 cells of the glass alone, which PET-MAD quenched and r²SCAN relaxed. They are from PBE0 with 1/ε∞ of exact exchange, in one snapshot of PET-MAD's zero-point and 300 K vibrations. The channel's edges are HSE06's at r²SCAN's lattice, with the valence edge raised as spin–orbit coupling raises r²SCAN's. The code is our DFT code, but for the channel's lattice and spin–orbit shift and the glass's ε∞, which are VASP's. The optical permittivity is from r²SCAN in VASP.", "check_against_measurements": {"summary": "This method failed its check, against internal photoemission from one group on 12 channels and photoemission from seven groups on silicon. Between channels, a change in the insulator's conduction edge over the channel's valence edge was 0.68 eV off (root mean square), where 0.5 was allowed and predicting no change gives 0.70. A change of insulator was 0.69 eV off for electrons, against 0.64, and 0.87 for holes, against 0.92. Without silica, both were about twice as far off as predicting no change. Against internal photoemission, the conduction edges of insulators other than silica lay 0.5 eV too low on silicon, on average, and 0.5 eV too high on germanium. Barriers for holes were 0.7 eV too high on average, and Al₂O₃'s and HfO₂'s on silicon 0.9 to 2.3 eV too high. Nine of the alloy channels weren't compared, SiGe among them. The channel's gap, which the barrier for electrons subtracts, is unchecked, as are the density, the permittivity and the bonds.", "properties": {}}, "caveats": ["The potential feels no long-range field, and it sets where the ions near the interface end up, and so the interface's dipole. Melting eight pairs again in r²SCAN moved their mean barriers by up to 0.7 eV, and the standard errors leave that out.", "A stack has a gap if r²SCAN gives it over 0.3 eV at its one k-point. The others are averaged in, and the mean is unsound if they are the majority.", "By our own rule, a cell is partly crystallised if its cations' strongest Bragg peak is over half a perfect crystal's. Glassy ones have 0.15 to 0.4 of it, and some lie between.", "The hybrid's gaps of these glasses can miss those of real films by about 2 eV either way. Silica's is 9.9 eV against a measured 8.9 (Afanas'ev and Stesmans, 2000)."], "percent_of_stacks_with_a_gap": 100.0, "channel_gap_ev": 0.817, "values": {"electron_barrier_ev": 1.401, "hole_barrier_ev": 2.536, "insulator_gap_ev": 4.754, "density_g_cm3": 3.349, "optical_permittivity": 4.166}, "standard_errors_of_sampling": {"electron_barrier_ev": 0.14, "hole_barrier_ev": 0.139, "insulator_gap_ev": 0.089, "density_g_cm3": 0.009, "optical_permittivity": 0.029}, "standard_deviation_between_stacks_ev": 0.388, "with_the_glass_edges_from": {"r2scan": {"electron_barrier_ev": 0.656, "hole_barrier_ev": 1.701}, "hse06": {"electron_barrier_ev": 1.151, "hole_barrier_ev": 2.276}, "dielectric_dependent_pbe0_at_rest": {"electron_barrier_ev": 1.472, "hole_barrier_ev": 2.616}}, "partly_crystallised_but_counted_with_the_rest": {"stacks": "0 of 10", "cells_of_the_glass": "0 of 6"}, "definitions": "The barrier for holes is the channel's valence edge less the insulator's, and that for electrons is the insulator's conduction edge less the channel's. By our own rule, the glass's valence edge passes over one filled level for every 20 anions, which in oxides usually puts it 0.2 to 0.7 eV under the highest, and with nitrogen can put it further. Its conduction edge passes over up to as many empty levels that are spread over fewer than ten atoms.", "run_times": ["r²SCAN and HSE06 on the channel's crystal in our DFT code (8 atoms): 227 s on 16 vCPUs (AMD EPYC).", "melt, quench and vibrations of the glass with PET-MAD, 6 runs (112 atoms): 2,342 to 2,683 s each on 4 vCPUs (AMD EPYC).", "r²SCAN relaxation of the glass in our DFT code, 6 runs (112 atoms): 168 to 383 s each on 16 vCPUs (AMD EPYC, Intel Xeon).", "levels of the glass in our DFT code, once with HSE06 and twice with dielectric-dependent PBE0, 6 runs (112 atoms): 329 to 801 s each on 16 vCPUs (AMD EPYC, Intel Xeon).", "melt and quench of the insulator on the channel with PET-MAD, 10 runs (244 atoms): 543 to 1,550 s each on 16 vCPUs (AMD EPYC, Intel Xeon).", "r²SCAN relaxation of the stack in our DFT code, 10 runs (244 atoms): 250 to 735 s each on 16 vCPUs (AMD EPYC, Intel Xeon)."]}